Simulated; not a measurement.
{"formula": "Y2Rh2Ga", "space_group": "C2/c", "property": "Bader charges", "method": {"name": "r²SCAN, with Bader's analysis of the density", "program": "our DFT code", "known_error": "In our tests on over 100 crystals, our DFT code's and VASP's mean charges of an element differed by 0.01 e in the median, and by about 0.3 e at most, in perchlorates, where our DFT code's match a calculation with all the electrons."}, "notes": ["A Bader charge is not an oxidation state: in a salt it's usually smaller, and in an alloy it also counts how the atoms share the space.", "Our own script averages the atoms' charges, and gives any maximum of the density on a bond between two like atoms of a non-metal or metalloid to those atoms.", "Electrons between the atoms, as in an electride, count as an atom's unless the density has a maximum there."], "caution": "The crystal's structure or ground state is in some doubt; see the notes after the results.", "values": {"mean_charges_e": {"Y": 1.63, "Rh": -1.49, "Ga": -0.28}, "mean_basin_volumes_Å3": {"Y": 15.9, "Rh": 24.4, "Ga": 19.3}}, "structure": {"cell": {"a": 10.084, "b": 5.403, "c": 7.574, "beta": 104.52}, "sites": [["Y", "8f", 0.1462, 0.1498, 0.149], ["Rh", "8f", 0.1321, 0.3619, 0.5062], ["Ga", "4e", 0, 0.6442, 0.25]], "relaxed_in": "r²SCAN", "starting_structure": "a calculated one from the Alexandria database"}, "ground_state": {"method": "r²SCAN", "program": "our DFT code", "energy_above_hull_meV_per_atom": 6, "magnetic_order": "none"}, "notes_on_the_results": {"notes": ["The remaining notes are on the crystal's structure and ground state.", "The crystal lies 6 meV per atom above another structure of this formula, one built by analogy with a form of Y₂Co₂Ga, in space group Immm."]}, "run_times": {"this_property": ["Our DFT code, r²SCAN single point with Bader charges (10 atoms, 486 k-points): 17 s on 16 vCPUs (AMD EPYC)."]}}